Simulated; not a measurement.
{"series": "A free film of Hf0.5Zr0.5O2, 6 layers of cations thick, with 4 in each, at its crystal's own lattice, doped with 1 × (1 Ce for Hf) in the cell", "what_changes": "the phase and its face", "about": "These values are gathered from the members' own records, and the series may have further members that aren't given here. A pair of members is compared in the methods that have both. The methods disagree on it if two put it in opposite orders, each by more than any stated margin, and it's otherwise too close to tell if one is within that margin. Signs are counted likewise. A percentage is null where the mean size is within the margin. Agreement between methods doesn't show that they're right.", "quantities": [{"quantity": "the segregation energy from the middle to the top layer, in eV for each atom of the first-named dopant", "methods_and_checks": ["Single points, in VASP unless another code is named, on r²SCAN+rVV10 structures that the learned potential PET-MAD searched, at 0 K with static nuclei. One-shot HSE06 is HSE06's energy and levels on r²SCAN+rVV10's orbitals, without self-consistency. Each member is in the lowest form that was found to keep its phase and its dopants' depth, and their sites in those needn't be alike. r²SCAN+rVV10's segregation energies, against 4 estimated from annealed surfaces (Y in ZrO2 and Al2O3, Ca in MgO and Mg in Al2O3): 143% off on average (our mark is 50%), and 3 are too large in size; 4 of 4 have the right sign. This missed our marks. Their trends across dopants, and the solution energies, are unchecked. A search with twice the effort, from another seed, found a lower form, by over 0.05 eV a cell, in 3 of 35 of the dopants' depths that keep their phase. The largest gain was 1.05 eV a cell, or 70% of their mean solution energy."], "members": [{"member": "monoclinic (P2₁/c), (-111)", "r²SCAN+rVV10": -1.08, "r²SCAN": -1.097, "PBEsol": -1.0, "LDA": -1.009, "one-shot HSE06": -1.069}, {"member": "monoclinic (P2₁/c), (001)", "note": "Its record lists doubts.", "r²SCAN+rVV10": -1.149, "r²SCAN": -1.164, "PBEsol": -1.217, "LDA": -1.271, "one-shot HSE06": -1.212}, {"member": "polar orthorhombic (Pca2₁), (001), with 2 × (OH⁻ added on the polarisation's positive face and H⁺ added on its negative one)", "note": "Its top is the polarisation's negative face.", "r²SCAN+rVV10": -1.006, "r²SCAN": -0.97, "PBEsol": -0.914, "LDA": -0.976, "one-shot HSE06": -0.886}, {"member": "polar orthorhombic (Pca2₁), (100)", "note": "Its record lists doubts.", "r²SCAN+rVV10": -0.889, "r²SCAN": -0.885, "PBEsol": -0.924, "LDA": -0.981, "one-shot HSE06": -0.891}, {"member": "tetragonal (P4₂/nmc), (101)", "r²SCAN+rVV10": -1.116, "r²SCAN": -1.106, "PBEsol": -1.022, "LDA": -1.067, "one-shot HSE06": -1.011}], "agreement": {"margin": 0.03, "all methods": {"on_each_member's_sign": {"agree": 5, "disagree": 0}, "on_each_pair's_order": {"agree": 7, "disagree": 1, "too_close_to_tell": 2}}, "r²SCAN against r²SCAN+rVV10": {"on_each_member's_sign": {"agree": 5, "disagree": 0}, "on_each_pair's_order": {"agree": 9, "disagree": 0, "too_close_to_tell": 1}, "mean_difference": 0.0036, "mean_absolute_difference_as_percent_of_the_mean_size": 1.6, "mean_absolute_difference_in_changes_between_members_as_percent_of_their_mean_size": 20.8}, "PBEsol against r²SCAN+rVV10": {"on_each_member's_sign": {"agree": 5, "disagree": 0}, "on_each_pair's_order": {"agree": 8, "disagree": 0, "too_close_to_tell": 2}, "mean_difference": 0.0326, "mean_absolute_difference_as_percent_of_the_mean_size": 7.0, "mean_absolute_difference_in_changes_between_members_as_percent_of_their_mean_size": 71.6}, "LDA against r²SCAN+rVV10": {"on_each_member's_sign": {"agree": 5, "disagree": 0}, "on_each_pair's_order": {"agree": 8, "disagree": 0, "too_close_to_tell": 2}, "mean_difference": -0.0128, "mean_absolute_difference_as_percent_of_the_mean_size": 6.9, "mean_absolute_difference_in_changes_between_members_as_percent_of_their_mean_size": 83.7}, "one-shot HSE06 against r²SCAN+rVV10": {"on_each_member's_sign": {"agree": 5, "disagree": 0}, "on_each_pair's_order": {"agree": 8, "disagree": 1, "too_close_to_tell": 1}, "mean_difference": 0.0342, "mean_absolute_difference_as_percent_of_the_mean_size": 5.7, "mean_absolute_difference_in_changes_between_members_as_percent_of_their_mean_size": 75.1}}}, {"quantity": "the segregation energy from the middle to the second layer, in eV for each atom of the first-named dopant", "methods_and_checks": ["Single points, in VASP unless another code is named, on r²SCAN+rVV10 structures that the learned potential PET-MAD searched, at 0 K with static nuclei. One-shot HSE06 is HSE06's energy and levels on r²SCAN+rVV10's orbitals, without self-consistency. Each member is in the lowest form that was found to keep its phase and its dopants' depth, and their sites in those needn't be alike. r²SCAN+rVV10's segregation energies, against 4 estimated from annealed surfaces (Y in ZrO2 and Al2O3, Ca in MgO and Mg in Al2O3): 143% off on average (our mark is 50%), and 3 are too large in size; 4 of 4 have the right sign. This missed our marks. Their trends across dopants, and the solution energies, are unchecked. A search with twice the effort, from another seed, found a lower form, by over 0.05 eV a cell, in 3 of 35 of the dopants' depths that keep their phase. The largest gain was 1.05 eV a cell, or 70% of their mean solution energy."], "members": [{"member": "monoclinic (P2₁/c), (-111)", "r²SCAN+rVV10": -0.029, "r²SCAN": -0.038, "PBEsol": -0.043, "LDA": -0.038, "one-shot HSE06": -0.042}, {"member": "monoclinic (P2₁/c), (001)", "note": "Its record lists doubts.", "r²SCAN+rVV10": -0.448, "r²SCAN": -0.448, "PBEsol": -0.588, "LDA": -0.67, "one-shot HSE06": -0.537}, {"member": "polar orthorhombic (Pca2₁), (100)", "note": "Its record lists doubts.", "r²SCAN+rVV10": -0.072, "r²SCAN": -0.065, "PBEsol": -0.071, "LDA": -0.068, "one-shot HSE06": -0.054}, {"member": "tetragonal (P4₂/nmc), (101)", "r²SCAN+rVV10": 0.057, "r²SCAN": 0.039, "PBEsol": 0.02, "LDA": 0.047, "one-shot HSE06": 0.008}], "agreement": {"margin": 0.03, "all methods": {"on_each_member's_sign": {"agree": 2, "disagree": 0, "too_close_to_tell": 2}, "on_each_pair's_order": {"agree": 5, "disagree": 0, "too_close_to_tell": 1}}, "r²SCAN against r²SCAN+rVV10": {"on_each_member's_sign": {"agree": 3, "disagree": 0, "too_close_to_tell": 1}, "on_each_pair's_order": {"agree": 5, "disagree": 0, "too_close_to_tell": 1}, "mean_difference": -0.005, "mean_absolute_difference_as_percent_of_the_mean_size": 5.6, "mean_absolute_difference_in_changes_between_members_as_percent_of_their_mean_size": 5.4}, "PBEsol against r²SCAN+rVV10": {"on_each_member's_sign": {"agree": 2, "disagree": 0, "too_close_to_tell": 2}, "on_each_pair's_order": {"agree": 5, "disagree": 0, "too_close_to_tell": 1}, "mean_difference": -0.0475, "mean_absolute_difference_as_percent_of_the_mean_size": 31.7, "mean_absolute_difference_in_changes_between_members_as_percent_of_their_mean_size": 28.6}, "LDA against r²SCAN+rVV10": {"on_each_member's_sign": {"agree": 3, "disagree": 0, "too_close_to_tell": 1}, "on_each_pair's_order": {"agree": 5, "disagree": 0, "too_close_to_tell": 1}, "mean_difference": -0.0593, "mean_absolute_difference_as_percent_of_the_mean_size": 40.4, "mean_absolute_difference_in_changes_between_members_as_percent_of_their_mean_size": 43.6}, "one-shot HSE06 against r²SCAN+rVV10": {"on_each_member's_sign": {"agree": 2, "disagree": 0, "too_close_to_tell": 2}, "on_each_pair's_order": {"agree": 5, "disagree": 0, "too_close_to_tell": 1}, "mean_difference": -0.0333, "mean_absolute_difference_as_percent_of_the_mean_size": 27.9, "mean_absolute_difference_in_changes_between_members_as_percent_of_their_mean_size": 22.9}}}, {"quantity": "the segregation energy from the second to the top layer, in eV for each atom of the first-named dopant", "methods_and_checks": ["Single points, in VASP unless another code is named, on r²SCAN+rVV10 structures that the learned potential PET-MAD searched, at 0 K with static nuclei. One-shot HSE06 is HSE06's energy and levels on r²SCAN+rVV10's orbitals, without self-consistency. Each member is in the lowest form that was found to keep its phase and its dopants' depth, and their sites in those needn't be alike. r²SCAN+rVV10's segregation energies, against 4 estimated from annealed surfaces (Y in ZrO2 and Al2O3, Ca in MgO and Mg in Al2O3): 143% off on average (our mark is 50%), and 3 are too large in size; 4 of 4 have the right sign. This missed our marks. Their trends across dopants, and the solution energies, are unchecked. A search with twice the effort, from another seed, found a lower form, by over 0.05 eV a cell, in 3 of 35 of the dopants' depths that keep their phase. The largest gain was 1.05 eV a cell, or 70% of their mean solution energy."], "members": [{"member": "monoclinic (P2₁/c), (-111)", "r²SCAN+rVV10": -1.051, "r²SCAN": -1.059, "PBEsol": -0.957, "LDA": -0.971, "one-shot HSE06": -1.027}, {"member": "monoclinic (P2₁/c), (001)", "note": "Its record lists doubts.", "r²SCAN+rVV10": -0.7, "r²SCAN": -0.716, "PBEsol": -0.629, "LDA": -0.601, "one-shot HSE06": -0.675}, {"member": "polar orthorhombic (Pca2₁), (100)", "note": "Its record lists doubts.", "r²SCAN+rVV10": -0.817, "r²SCAN": -0.82, "PBEsol": -0.853, "LDA": -0.913, "one-shot HSE06": -0.837}, {"member": "tetragonal (P4₂/nmc), (101)", "r²SCAN+rVV10": -1.173, "r²SCAN": -1.145, "PBEsol": -1.042, "LDA": -1.114, "one-shot HSE06": -1.019}], "agreement": {"margin": 0.03, "all methods": {"on_each_member's_sign": {"agree": 4, "disagree": 0}, "on_each_pair's_order": {"agree": 5, "disagree": 0, "too_close_to_tell": 1}}, "r²SCAN against r²SCAN+rVV10": {"on_each_member's_sign": {"agree": 4, "disagree": 0}, "on_each_pair's_order": {"agree": 6, "disagree": 0}, "mean_difference": 0.00025, "mean_absolute_difference_as_percent_of_the_mean_size": 1.5, "mean_absolute_difference_in_changes_between_members_as_percent_of_their_mean_size": 8.3}, "PBEsol against r²SCAN+rVV10": {"on_each_member's_sign": {"agree": 4, "disagree": 0}, "on_each_pair's_order": {"agree": 6, "disagree": 0}, "mean_difference": 0.065, "mean_absolute_difference_as_percent_of_the_mean_size": 8.9, "mean_absolute_difference_in_changes_between_members_as_percent_of_their_mean_size": 31.7}, "LDA against r²SCAN+rVV10": {"on_each_member's_sign": {"agree": 4, "disagree": 0}, "on_each_pair's_order": {"agree": 6, "disagree": 0}, "mean_difference": 0.0355, "mean_absolute_difference_as_percent_of_the_mean_size": 8.9, "mean_absolute_difference_in_changes_between_members_as_percent_of_their_mean_size": 36.7}, "one-shot HSE06 against r²SCAN+rVV10": {"on_each_member's_sign": {"agree": 4, "disagree": 0}, "on_each_pair's_order": {"agree": 5, "disagree": 0, "too_close_to_tell": 1}, "mean_difference": 0.0458, "mean_absolute_difference_as_percent_of_the_mean_size": 6.0, "mean_absolute_difference_in_changes_between_members_as_percent_of_their_mean_size": 31.6}}}, {"quantity": "the solution energy in the middle, against the dopants' and the host's own compounds, in eV for each atom of the first-named dopant", "methods_and_checks": ["Single points, in VASP unless another code is named, on r²SCAN+rVV10 structures that the learned potential PET-MAD searched, at 0 K with static nuclei. One-shot HSE06 is HSE06's energy and levels on r²SCAN+rVV10's orbitals, without self-consistency. Each member is in the lowest form that was found to keep its phase and its dopants' depth, and their sites in those needn't be alike. r²SCAN+rVV10's segregation energies, against 4 estimated from annealed surfaces (Y in ZrO2 and Al2O3, Ca in MgO and Mg in Al2O3): 143% off on average (our mark is 50%), and 3 are too large in size; 4 of 4 have the right sign. This missed our marks. Their trends across dopants, and the solution energies, are unchecked. A search with twice the effort, from another seed, found a lower form, by over 0.05 eV a cell, in 3 of 35 of the dopants' depths that keep their phase. The largest gain was 1.05 eV a cell, or 70% of their mean solution energy."], "members": [{"member": "monoclinic (P2₁/c), (-111)", "r²SCAN+rVV10": 0.909, "r²SCAN": 0.921, "PBEsol": 0.833, "LDA": 0.8, "one-shot HSE06": 0.798}, {"member": "monoclinic (P2₁/c), (001)", "note": "Its record lists doubts.", "r²SCAN+rVV10": 0.616, "r²SCAN": 0.652, "PBEsol": 0.66, "LDA": 0.654, "one-shot HSE06": 0.616}, {"member": "polar orthorhombic (Pca2₁), (001), with 2 × (OH⁻ added on the polarisation's positive face and H⁺ added on its negative one)", "note": "Its top is the polarisation's negative face.", "r²SCAN+rVV10": 0.518, "r²SCAN": 0.513, "PBEsol": 0.463, "LDA": 0.434, "one-shot HSE06": 0.427}, {"member": "polar orthorhombic (Pca2₁), (100)", "note": "Its record lists doubts.", "r²SCAN+rVV10": 0.623, "r²SCAN": 0.624, "PBEsol": 0.563, "LDA": 0.525, "one-shot HSE06": 0.501}, {"member": "tetragonal (P4₂/nmc), (101)", "r²SCAN+rVV10": 0.289, "r²SCAN": 0.277, "PBEsol": 0.228, "LDA": 0.22, "one-shot HSE06": 0.215}], "agreement": {"margin": 0.03, "all methods": {"on_each_member's_sign": {"agree": 5, "disagree": 0}, "on_each_pair's_order": {"agree": 9, "disagree": 0, "too_close_to_tell": 1}}, "r²SCAN against r²SCAN+rVV10": {"on_each_member's_sign": {"agree": 5, "disagree": 0}, "on_each_pair's_order": {"agree": 9, "disagree": 0, "too_close_to_tell": 1}, "mean_difference": 0.0064, "mean_absolute_difference_as_percent_of_the_mean_size": 2.2, "mean_absolute_difference_in_changes_between_members_as_percent_of_their_mean_size": 8.4}, "PBEsol against r²SCAN+rVV10": {"on_each_member's_sign": {"agree": 5, "disagree": 0}, "on_each_pair's_order": {"agree": 9, "disagree": 0, "too_close_to_tell": 1}, "mean_difference": -0.0416, "mean_absolute_difference_as_percent_of_the_mean_size": 10.0, "mean_absolute_difference_in_changes_between_members_as_percent_of_their_mean_size": 18.3}, "LDA against r²SCAN+rVV10": {"on_each_member's_sign": {"agree": 5, "disagree": 0}, "on_each_pair's_order": {"agree": 9, "disagree": 0, "too_close_to_tell": 1}, "mean_difference": -0.0644, "mean_absolute_difference_as_percent_of_the_mean_size": 13.5, "mean_absolute_difference_in_changes_between_members_as_percent_of_their_mean_size": 24.0}, "one-shot HSE06 against r²SCAN+rVV10": {"on_each_member's_sign": {"agree": 5, "disagree": 0}, "on_each_pair's_order": {"agree": 9, "disagree": 0, "too_close_to_tell": 1}, "mean_difference": -0.0796, "mean_absolute_difference_as_percent_of_the_mean_size": 13.5, "mean_absolute_difference_in_changes_between_members_as_percent_of_their_mean_size": 20.9}}}, {"quantity": "the solution energy in the top layer, against the dopants' and the host's own compounds, in eV for each atom of the first-named dopant", "methods_and_checks": ["Single points, in VASP unless another code is named, on r²SCAN+rVV10 structures that the learned potential PET-MAD searched, at 0 K with static nuclei. One-shot HSE06 is HSE06's energy and levels on r²SCAN+rVV10's orbitals, without self-consistency. Each member is in the lowest form that was found to keep its phase and its dopants' depth, and their sites in those needn't be alike. r²SCAN+rVV10's segregation energies, against 4 estimated from annealed surfaces (Y in ZrO2 and Al2O3, Ca in MgO and Mg in Al2O3): 143% off on average (our mark is 50%), and 3 are too large in size; 4 of 4 have the right sign. This missed our marks. Their trends across dopants, and the solution energies, are unchecked. A search with twice the effort, from another seed, found a lower form, by over 0.05 eV a cell, in 3 of 35 of the dopants' depths that keep their phase. The largest gain was 1.05 eV a cell, or 70% of their mean solution energy."], "members": [{"member": "monoclinic (P2₁/c), (-111)", "r²SCAN+rVV10": -0.171, "r²SCAN": -0.176, "PBEsol": -0.167, "LDA": -0.209, "one-shot HSE06": -0.271}, {"member": "monoclinic (P2₁/c), (001)", "note": "Its record lists doubts.", "r²SCAN+rVV10": -0.532, "r²SCAN": -0.512, "PBEsol": -0.557, "LDA": -0.616, "one-shot HSE06": -0.596}, {"member": "polar orthorhombic (Pca2₁), (001), with 2 × (OH⁻ added on the polarisation's positive face and H⁺ added on its negative one)", "note": "Its top is the polarisation's negative face.", "r²SCAN+rVV10": -0.488, "r²SCAN": -0.457, "PBEsol": -0.451, "LDA": -0.542, "one-shot HSE06": -0.459}, {"member": "polar orthorhombic (Pca2₁), (100)", "note": "Its record lists doubts.", "r²SCAN+rVV10": -0.267, "r²SCAN": -0.261, "PBEsol": -0.36, "LDA": -0.456, "one-shot HSE06": -0.39}, {"member": "tetragonal (P4₂/nmc), (101)", "r²SCAN+rVV10": -0.826, "r²SCAN": -0.829, "PBEsol": -0.794, "LDA": -0.847, "one-shot HSE06": -0.796}], "agreement": {"margin": 0.03, "all methods": {"on_each_member's_sign": {"agree": 5, "disagree": 0}, "on_each_pair's_order": {"agree": 10, "disagree": 0}}, "r²SCAN against r²SCAN+rVV10": {"on_each_member's_sign": {"agree": 5, "disagree": 0}, "on_each_pair's_order": {"agree": 10, "disagree": 0}, "mean_difference": 0.0098, "mean_absolute_difference_as_percent_of_the_mean_size": 2.8, "mean_absolute_difference_in_changes_between_members_as_percent_of_their_mean_size": 6.0}, "PBEsol against r²SCAN+rVV10": {"on_each_member's_sign": {"agree": 5, "disagree": 0}, "on_each_pair's_order": {"agree": 10, "disagree": 0}, "mean_difference": -0.009, "mean_absolute_difference_as_percent_of_the_mean_size": 8.4, "mean_absolute_difference_in_changes_between_members_as_percent_of_their_mean_size": 20.1}, "LDA against r²SCAN+rVV10": {"on_each_member's_sign": {"agree": 5, "disagree": 0}, "on_each_pair's_order": {"agree": 10, "disagree": 0}, "mean_difference": -0.0772, "mean_absolute_difference_as_percent_of_the_mean_size": 16.9, "mean_absolute_difference_in_changes_between_members_as_percent_of_their_mean_size": 24.3}, "one-shot HSE06 against r²SCAN+rVV10": {"on_each_member's_sign": {"agree": 5, "disagree": 0}, "on_each_pair's_order": {"agree": 10, "disagree": 0}, "mean_difference": -0.0456, "mean_absolute_difference_as_percent_of_the_mean_size": 15.1, "mean_absolute_difference_in_changes_between_members_as_percent_of_their_mean_size": 27.6}}}, {"quantity": "the change in the top's vacuum level over the bottom's, with the dopants in the top layer, in eV", "methods_and_checks": [{"for": ["monoclinic (P2₁/c), (-111)", "monoclinic (P2₁/c), (001)", "polar orthorhombic (Pca2₁), (100)", "tetragonal (P4₂/nmc), (101)"], "about": "Single points, in VASP unless another code is named, on r²SCAN+rVV10 structures that the learned potential PET-MAD searched, at 0 K with static nuclei. One-shot HSE06 is HSE06's energy and levels on r²SCAN+rVV10's orbitals, without self-consistency. Each member is in the lowest form that was found to keep its phase and its dopants' depth, and their sites in those needn't be alike. It hasn't been checked against measurements. A search with twice the effort, from another seed, found a lower form, by over 0.05 eV a cell, in 3 of 35 of the dopants' depths that keep their phase. The largest gain was 1.05 eV a cell, or 70% of their mean solution energy. A doped film often has several nearly tied forms, and which is lowest can change the vacuum's step by 1 eV, or as much as its whole size."}, {"for": ["polar orthorhombic (Pca2₁), (001), with 2 × (OH⁻ added on the polarisation's positive face and H⁺ added on its negative one)"], "about": "Single points, in VASP unless another code is named, on r²SCAN+rVV10 structures that the learned potential PET-MAD searched, at 0 K with static nuclei. One-shot HSE06 is HSE06's energy and levels on r²SCAN+rVV10's orbitals, without self-consistency. Each member is in the lowest form that was found to keep its phase and its dopants' depth, and their sites in those needn't be alike. It hasn't been checked against measurements. A search with twice the effort, from another seed, found a lower form, by over 0.05 eV a cell, in 3 of 35 of the dopants' depths that keep their phase. The largest gain was 1.05 eV a cell, or 70% of their mean solution energy. With hydrogen on the faces, the levels depend on which of several nearly tied arrangements is lowest. In 33 of our first 94 watered films with several forms, those within 0.1 eV of each other differed by over 0.5 eV in the vacuum's step, and by up to 1.9 eV, or 30% of an ionisation energy. A doped film often has several nearly tied forms, and which is lowest can change the vacuum's step by 1 eV, or as much as its whole size."}], "members": [{"member": "monoclinic (P2₁/c), (-111)", "r²SCAN+rVV10": -0.43, "r²SCAN": -0.43, "PBEsol": -0.41, "LDA": -0.42}, {"member": "monoclinic (P2₁/c), (001)", "note": "Its record lists doubts. ", "r²SCAN+rVV10": 0.0, "r²SCAN": 0.0, "PBEsol": -0.03, "LDA": -0.03}, {"member": "polar orthorhombic (Pca2₁), (001), with 2 × (OH⁻ added on the polarisation's positive face and H⁺ added on its negative one)", "note": "Its top is the polarisation's negative face.", "r²SCAN+rVV10": 0.53, "r²SCAN": 0.53, "PBEsol": 0.52, "LDA": 0.52}, {"member": "polar orthorhombic (Pca2₁), (100)", "note": "Its record lists doubts.", "r²SCAN+rVV10": -0.36, "r²SCAN": -0.36, "PBEsol": -0.35, "LDA": -0.36}, {"member": "tetragonal (P4₂/nmc), (101)", "r²SCAN+rVV10": -0.37, "r²SCAN": -0.37, "PBEsol": -0.35, "LDA": -0.36}], "agreement": {"margin": 0.05, "all methods": {"on_each_member's_sign": {"agree": 4, "disagree": 0, "too_close_to_tell": 1}, "on_each_pair's_order": {"agree": 9, "disagree": 0, "too_close_to_tell": 1}}, "r²SCAN against r²SCAN+rVV10": {"on_each_member's_sign": {"agree": 4, "disagree": 0, "too_close_to_tell": 1}, "on_each_pair's_order": {"agree": 9, "disagree": 0, "too_close_to_tell": 1}, "mean_difference": 0.0, "mean_absolute_difference_as_percent_of_the_mean_size": 0.0, "mean_absolute_difference_in_changes_between_members_as_percent_of_their_mean_size": 0.0}, "PBEsol against r²SCAN+rVV10": {"on_each_member's_sign": {"agree": 4, "disagree": 0, "too_close_to_tell": 1}, "on_each_pair's_order": {"agree": 9, "disagree": 0, "too_close_to_tell": 1}, "mean_difference": 0.002, "mean_absolute_difference_as_percent_of_the_mean_size": 5.3, "mean_absolute_difference_in_changes_between_members_as_percent_of_their_mean_size": 5.7}, "LDA against r²SCAN+rVV10": {"on_each_member's_sign": {"agree": 4, "disagree": 0, "too_close_to_tell": 1}, "on_each_pair's_order": {"agree": 9, "disagree": 0, "too_close_to_tell": 1}, "mean_difference": -0.004, "mean_absolute_difference_as_percent_of_the_mean_size": 3.6, "mean_absolute_difference_in_changes_between_members_as_percent_of_their_mean_size": 4.4}}}]}